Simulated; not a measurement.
{"formula": "HoSe2", "space_group": "P4/nmm", "property": "relaxed structure and formation energy", "method": {"name": "r²SCAN", "program": "our DFT code", "known_error": "On compounds of trivalent lanthanides with 4f in the core in our tests, it missed measured volumes by 1.5% and five formation enthalpies by 0.1 eV per atom on average. Its competing phases and elements may have used one too. Put on one zero, their energies agreed within 0.13 meV per atom in nine of ten, but about one magnetic run in fifty ended in another state."}, "notes": ["A learned potential took the relaxation's first steps, and DFT finished it. No distortion of lower symmetry was looked for, except any that an order of spins or orbitals brings, so the crystal may be unstable against one.", "The hull is built from a list of measured and predicted phases of these elements, in the same method. Most of those were relaxed by a learned potential and then loosely by DFT, which in a few left the potential's cell as it was.", "The states at the Fermi level are averaged over about 0.1 eV.", "A label such as Se1 counts that element's sites, in the structure's order.", "A real form can lie above another if it is made at high pressure or temperature. DFT can also misrank two forms, as r²SCAN puts rutile above anatase, and hcp Co above bcc.", "Ho is calculated as trivalent, with its 4f electrons held in the core, so their moment and levels are left out. Its PAW file is pslibrary's, regenerated with an added f projector that was set by agreement with VASP.", "Holding 4f in the core leaves false steps in formation energy from one lanthanide to the next. The energy above the hull mostly cancels these steps. A frozen 4f shell overstates the lanthanides' contraction."], "values": {"formation_energy_eV_per_atom": -1.781, "energy_above_hull_meV_per_atom": 49, "band_gap_eV": 0.0, "states_at_fermi_level_per_eV_per_atom": 0.13, "unenhanced_sommerfeld_coefficient_mJ_per_K2_per_mol_of_atoms": 0.31, "density_g_per_cm3": 7.94, "volume_Å3_per_atom": 22.5, "magnetic_order_without_4f_moments": "none", "dimensions_of_bonding": 3, "is_polar": false, "nearest_neighbours_Å": {"Se–Se": 2.86, "Ho–Se": 2.94}, "neighbours": {"Ho": "9 Se (1 at 2.94, 4 at 2.97 and 4 at 3.03 Å)", "Se1": "4 Se at 2.86 Å and 4 Ho at 3.03 Å", "Se2": "5 Ho (1 at 2.94 and 4 at 2.97 Å)"}, "lowest_mixture_of_other_formulas": [{"formula": "Ho2Se3", "space_group": "Fddd", "share_of_atoms": 0.833, "formation_energy_eV_per_atom": -2.196, "structure_is_from": "the Materials Project"}, {"formula": "Se", "share_of_atoms": 0.167}], "energy_above_that_mixture_meV_per_atom": 49}, "structure": {"origin_choice": 2, "cell": {"a": 4.048, "c": 8.239}, "sites": [["Ho", "2c", 0.25, 0.25, 0.2731], ["Se", "2a", 0.75, 0.25, 0], ["Se", "2c", 0.25, 0.25, 0.6303]], "relaxed_in": "r²SCAN", "before_relaxation": {"source": "a calculated one from the Materials Project", "space_group": "P4/nmm", "origin_choice": 2, "cell": {"a": 4.047, "c": 8.259}, "sites": [["Ho", "2c", 0.25, 0.25, 0.2732], ["Se", "2a", 0.75, 0.25, 0], ["Se", "2c", 0.25, 0.25, 0.6301]]}}, "notes_on_the_results": {"notes": ["Through its 9 Se, Ho shares faces with 4 Ho, edges with 8 Ho, and corners with 4 Ho.", "The formation energy is relative to hcp Ho (taken without spin, though weak 5d moments would lower that metal by about 20 meV per atom in r²SCAN with 4f frozen) and trigonal Se.", "Another structure of this formula, one built by analogy with a form of PmSe₂, in space group P2_1/c, lies 17 meV per atom below the crystal. That structure has a formation energy of −1.798 eV per atom and 22.7 Å³ per atom, and is listed with 12 atoms in its primitive cell. On its own mesh of k-points, that structure's gap is 0.2 eV in r²SCAN (a full calculation, which looks between those k-points, may find it up to 1 eV narrower, or closed).", "The relaxed crystal is itself among the listed phases, one from the Materials Project, and the Materials Project or the COD lists a sample in its space group.", "No lower state came from starting with parallel spins. The first, coarse run had moments, which died in the relaxation."]}, "run_times": {"relaxation_and_ground_state": ["The learned potential PET-OMat, first guess at the structure, which DFT may not use (6 atoms): 12 s on 4 vCPUs (AMD EPYC).", "Our DFT code, r²SCAN single point, 5 runs (6 atoms): from 3 s (216 k-points, light settings) to 11 s (216 k-points, spin-polarised, light settings) on 4 vCPUs, summing to 36 s.", "Our DFT code, r²SCAN relaxation, 3 runs (6 atoms): from 13 s to 39 s (both of those: 294 k-points, spin-polarised, 5 steps) on 4 vCPUs (Intel Xeon), summing to 73 s.", "Our DFT code, r²SCAN single point with band energies (6 atoms, 384 k-points, bands at 160 k-points): 8 s on 16 vCPUs (AMD EPYC).", "Together these used 10 vCPU-minutes."]}}